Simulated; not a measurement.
{"formula": "UOF4", "space_group": "R3m", "property": "Seebeck coefficient against doping and temperature", "of": {"carriers": "electrons"}, "method": {"name": "Boltzmann equation at a constant relaxation time, on r²SCAN's bands with spin–orbit coupling", "program": "The DFT code and BoltzTraP2 26.3.1", "known_error": "In our only tests with gaps over 1 eV in r²SCAN, on three oxides and TiCoSb, whose gaps reach 2.2 eV, it fell short of all 14 measured coefficients, typically by a third."}, "notes": ["BoltzTraP2 interpolated the bands from 26 k-points that symmetry leaves distinct, and misses further points near the edges by about 2 meV.", "Each mass is that of one parabolic band with as many electrons and the same conductivity or Seebeck coefficient.", "The values without an axis are for grains of all orientations side by side.", "While one sign of carrier conducts, the coefficient depends on how the relaxation time changes with energy, and not on its length. The second set of values has scattering in proportion to the density of states, which in doped crystals missed measurements by more, nearly always falling short, and sometimes had the wrong sign.", "Doping only moves the Fermi level in the static crystal's bands, which is crude at 10²¹ per cm³. Phonon drag and polarons are left out, and whether the crystal can be so doped or so heated isn't calculated.", "The remaining notes are on the crystal's structure and ground state.", "Where empty 5f levels set the gap, that in r²SCAN can be far narrower than a hybrid functional's, and we haven't tested it against measurement.", "With spin–orbit coupling a gap in r²SCAN is usually too narrow, so it needn't be nearer the real one than the gap without."], "caution": "Some of these results are doubtful; see the notes after them.", "values": {"net_doping_per_cm3": [1e+18, 1e+19, 1e+20, 1e+21], "seebeck_coefficient_microvolt_per_K": {"300 K": [-801, -603, -405, -207], "600 K": [-856, -657, -459, -260], "900 K": [-887, -688, -490, -291]}, "seebeck_coefficient_with_scattering_by_density_of_states_microvolt_per_K": {"300 K": [-786, -587, -389, -195], "600 K": [-872, -674, -476, -280], "900 K": [-913, -715, -516, -319]}, "seebeck_coefficient_by_axis_microvolt_per_K": {"a": {"300 K": [-804, -605, -407, -209], "600 K": [-853, -655, -456, -257], "900 K": [-882, -684, -485, -287]}, "c": {"300 K": [-790, -592, -393, -197], "600 K": [-869, -670, -472, -276], "900 K": [-907, -708, -510, -312]}}, "conductivity_over_relaxation_time_1e18_per_ohm_m_s": {"300 K": [0.00049, 0.0049, 0.048, 0.44], "600 K": [0.00028, 0.0028, 0.028, 0.26], "900 K": [0.00021, 0.0021, 0.02, 0.2]}, "conductivity_over_relaxation_time_by_axis_1e18_per_ohm_m_s": {"a": {"300 K": [0.00061, 0.0061, 0.061, 0.55], "600 K": [0.00035, 0.0035, 0.035, 0.33], "900 K": [0.00025, 0.0025, 0.025, 0.24]}, "c": {"300 K": [0.00024, 0.0024, 0.023, 0.21], "600 K": [0.00014, 0.0014, 0.013, 0.13], "900 K": [0.00011, 0.0011, 0.011, 0.11]}}, "fermi_level_above_the_conduction_band_bottom_eV": {"300 K": [-0.2, -0.14, -0.08, -0.02], "600 K": [-0.45, -0.33, -0.21, -0.09], "900 K": [-0.7, -0.52, -0.35, -0.16]}, "conductivity_mass_in_electron_masses": {"300 K": [58, 58, 58, 64], "600 K": [100, 100, 100, 110], "900 K": [140, 140, 140, 140]}, "seebeck_mass_in_electron_masses": {"300 K": [11, 11, 11, 10], "600 K": [8.3, 8.3, 8.2, 8.0], "900 K": [7.0, 7.0, 7.0, 6.8]}, "highest_power_factor_over_relaxation_time_1e10_W_per_m_K2_s": {"300 K": 1.9, "600 K": 1.8, "900 K": 1.7}, "doping_at_that_power_factor_per_cm3": {"300 K": 1e+21, "600 K": 1e+21, "900 K": 1e+21}, "seebeck_coefficient_at_that_power_factor_microvolt_per_K": {"300 K": -207, "600 K": -260, "900 K": -291}, "gap_of_these_bands_eV": 2.42}, "structure": {"cell": {"a": 13.348, "c": 5.68}, "sites": [["U", "9b", 0.1379, 0.8621, 0], ["O", "9b", 0.196, 0.804, 0.2012], ["F", "9b", 0.0748, 0.9252, 0.7718], ["F", "9b", 0.0774, 0.9226, 0.261], ["F", "18c", 0.0912, 0.3801, 0.7485]], "relaxed_in": "r²SCAN", "starting_structure": "a measured one from the Crystallography Open Database"}, "ground_state": {"method": "r²SCAN", "program": "dft", "energy_above_hull_meV_per_atom": 27, "magnetic_order": "none"}, "notes_on_the_results": {"notes": ["The electrons are so heavy that they may hop rather than move in bands, which the calculation assumes.", "The bands have a gap of 2.42 eV, against a gap of 2.87 eV without spin–orbit coupling. r²SCAN puts empty f bands too low and filled ones too high, so these results would be unreliable if the narrow f bands of U lay near a band edge, which this calculation doesn't tell.", "Within 0.3 eV of their bottom, the conduction bands have minima at a point near k = (0.44, 0, 0.07) (one valley, in one spin–orbit branch), at Γ (one valley, in one spin–orbit branch, 0.02 eV higher), at the zone-boundary point k = (0.5, 0.5, 0) (one valley, in one spin–orbit branch, 0.03 eV higher), at a point near k = (1, 0, 0.08) (2 valleys, in one spin–orbit branch, 0.04 eV higher) and further off at other points. Here k is in the reciprocal axes of the conventional cell. Valleys with a barrier of under 15 meV between them count as one. Where the coupling parts the spins, a valley that is named for a point may lie beside it.", "The electrons are so heavy that their band is probably the f band of U, so these values are unreliable.", "The highest power factor is sought among the dopings of 10¹⁷ to 10²¹ per cm³ that give the coefficient the carriers' own sign, and leave the Fermi level within 0.5 eV of the gap. At 300, 600 and 900 K it is still rising at one of those limits."]}, "run_times": {"this_property": ["r²SCAN+SOC single point with band energies, 2 runs (18 atoms, 36 k-points): 14 s (bands at 26 k-points) and 16 s (bands at 36 k-points) on 16 vCPUs (AMD EPYC).", "BoltzTraP2, band interpolation and Boltzmann transport (18 atoms, 36 bands, 26 irreducible k-points): 6 s on 4 vCPUs (AMD EPYC).", "BoltzTraP2, band interpolation and search for valleys (18 atoms, 36 bands, 26 irreducible k-points): 2 s on 4 vCPUs (AMD EPYC).", "Together these used 8.5 vCPU-minutes."]}}